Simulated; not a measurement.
{"formula": "GaTa4Se8", "space_group": "F-43m", "property": "electron–phonon coupling and superconductivity", "method": {"name": "An attempt at harmonic phonons and their coupling to the electrons by linear response in r²SCAN, without spin–orbit coupling", "program": "dft", "known_error": "In our tests, several metals that have been made had an imaginary phonon in PBEsol, and of the 48 that didn't, three had one in r²SCAN."}, "structure": {"cell": {"a": 10.442}, "sites": [["Ga", "4a", 0, 0, 0], ["Ta", "16e", 0.3979, 0.3979, 0.3979], ["Se", "16e", 0.1348, 0.1348, 0.1348], ["Se", "16e", 0.6352, 0.6352, 0.6352]], "relaxed_in": "r²SCAN", "starting_structure": "a measured one from the Crystallography Open Database"}, "values": {"electron_phonon_coupling_lambda": null, "superconducting_temperature_K": null}, "ground_state": {"method": "r²SCAN", "program": "dft", "energy_above_hull_meV_per_atom": 2, "magnetic_order": "none"}, "notes_on_the_results": {"notes": ["No value is given. In r²SCAN it has an imaginary harmonic phonon, of 10.8i meV at q = (1, 0, 0) in the reciprocal axes of the cell that is given. The crystal may distort, or be held by its atoms' own motion, or the functional may be wrong. Over the two modes of that frequency, Ta has 54% of the atoms' mean square displacement and Se 45%. Of the mean square motion between Ta and its nearest neighbours (Se), 2% is along the bonds and the rest across them. Spin–orbit coupling is left out, which may matter with Ta.", "The remaining notes are on the crystal's structure and ground state.", "The ground state's Fermi level lies about 0.3 eV above a gap of about 0.4 eV, with 1 electron between them for every 13 atoms."]}, "run_times": {"this_property": ["r²SCAN single point, 2 runs (13 atoms): 7 s (3×3×3 k-mesh) and 20 s (7×7×7 k-mesh) on 4 vCPUs (AMD EPYC).", "r²SCAN relaxation (13 atoms, 5×5×5 k-mesh, 3 steps): 16 s on 4 vCPUs (AMD EPYC).", "r²SCAN DFPT electron–phonon coupling with its ground state, Boltzmann resistivity and Eliashberg equations, stopped early after an imaginary phonon (13 atoms, 4×4×4 k-mesh, 2×2×2 q-mesh): 95 s on 60 vCPUs (Intel Xeon).", "Together these used 98 vCPU-minutes."]}}